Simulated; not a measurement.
{"formula": "Ag2HgSnTeS3", "space_group": "Cm", "property": "lattice thermal conductivity", "of": {"temperature_K": 600}, "method": {"name": "the phonons' Boltzmann equation with three-phonon, four-phonon and isotope scattering, and wave-like tunnelling between branches, on forces from r²SCAN+rVV10", "program": "The DFT code, phono3py 4.13 and FourPhonon 1.3, with our own scripts for the force constants", "known_error": "In our tests near 300 K, some in PBEsol, crystals that were too anharmonic for this method or had imaginary modes came out at 0.3 to 4 times the measured value."}, "notes": ["Te and S are ordered here on sites with like surroundings, over which a real sample may mix them at random. The conductivity is the ordered model's. Scattering by disorder is left out, so the disordered alloy's may be several times lower, above all where it mixes unlike masses.", "Wavevectors q are in the reciprocal axes of the conventional cell.", "The values leave out spin–orbit coupling.", "The remaining notes are on the crystal's structure and ground state.", "The ground state's two gaps alone don't show whether spin–orbit coupling has inverted the bands.", "r²SCAN+rVV10 puts Cu's and Ag's filled d levels too high, so such a compound's gap is typically 0.6 to 1.1 eV too narrow, and can close."], "caution": "Some of these results are doubtful; see the notes after them.", "structure": {"cell": {"a": 8.44, "b": 8.132, "c": 7.344, "beta": 124.21}, "sites": [["Ag", "4b", 0, 0.204, 0], ["Hg", "2a", 0.4547, 0, 0.4688], ["Sn", "2a", 0.9543, 0, 0.4653], ["Te", "2a", 0.3462, 0, 0.7582], ["S", "2a", 0.8293, 0, 0.6902], ["S", "4b", 0.3541, 0.2622, 0.2224]], "relaxed_in": "r²SCAN+rVV10", "starting_structure": "a calculated one from the Open Quantum Materials Database"}, "values": {"conductivity_W_per_m_K": null}, "ground_state": {"method": "r²SCAN+rVV10", "program": "dft", "energy_above_hull_meV_per_atom": 49, "magnetic_order": "none"}, "notes_on_the_results": {"notes": ["The conductivity isn't settled, since in displacements as large as thermal motion's at 600 K the cubic forces are 35.8% of the harmonic ones, and we trust force constants of the lattice at rest only up to 30%. The fitted force constants give no imaginary phonon.", "Its phonons' widths are on average 35.1% of their frequencies, counting none as over 100%, where we trust this perturbation theory only up to 8%. Without four-phonon scattering, whose calculated rates are unsure once they are so high, the mean width would be 11.3%. The solution itself came to 0.27 W/(m K), as a mean over directions. That and the figures below may be far off, and count as no values. In our tests, crystals that were too anharmonic mostly came out at 0.4 to 0.9 times their measured conductivities, but CuI at 4 times. The force constants were fitted to the forces in 178 randomly displaced supercells, without the long-range forces of Born charges, for which the crystal's gap in r²SCAN+rVV10 is too narrow.", "By direction, the solution came to 0.27 W/(m K) along a, 0.27 along b and 0.27 along c.", "The heat capacity is 1.57 MJ/(m³ K). In displacements as large as classical thermal motion's, the cubic forces are 36% of the harmonic ones. The strongest bonds set that figure, which says little of a loosely held atom. Over all the modes, most of which carry little heat, the phonons' widths are on average 35.1% of their frequencies, and would be 11.3% without four-phonon scattering. Four-phonon collisions make 63% of the scattering of those that carry the heat.", "Half of the heat is carried by phonons below 30 cm⁻¹, and nine tenths below 114, in a spectrum that reaches 344 and whose widest gap runs from 265 to 306. Half is carried by free paths of over 0.57 nm, in modes that hold 1.8% of the heat capacity. Half is carried by phonons that are faster than 1.0 km/s, and half by those that live longer than 0.53 ps. These medians follow whichever modes still carry the heat, so more scattering can raise them.", "By frequency, in steps of 25 cm⁻¹ from zero, the shares of the heat are 42, 23, 17, 6, 3, 0, 0, 1, 2 and 2%, with 4% above 250. By branch, counted from the lowest at each wavevector, the first 6 carry 14, 18, 8, 12, 4 and 5%, and the other 18 together 39%.", "These are the 8 modes with the largest shares of the heat on this mesh of 1,458 wavevectors, each with its number of equivalent wavevectors, its frequency, speed and lifetime, and their joint share: branch 2 at q = (1/9, 0, 0), ×2, 7 cm⁻¹, 1.4 km/s, 18 ps, 4.3%; branch 4 at q = (1/9, 0, 0), ×2, 18 cm⁻¹, 3.2 km/s, 2.3 ps, 2.9%; branch 1 at q = (0, 1/9, 0), ×2, 4 cm⁻¹, 0.96 km/s, 29 ps, 2.8%; branch 1 at q = (1/9, 1/9, −1/9), ×4, 8 cm⁻¹, 1.3 km/s, 6.4 ps, 2.3%; branch 1 at q = (1/9, 1/9, 0), ×4, 8 cm⁻¹, 1.4 km/s, 4.5 ps, 1.8%; branch 2 at q = (0, 0, 1/9), ×2, 10 cm⁻¹, 1.5 km/s, 5.0 ps, 1.4%; branch 2 at q = (0, 1/9, 0), ×2, 6 cm⁻¹, 1.4 km/s, 6.3 ps, 1.3%; branch 4 at q = (1/9, 1/9, 0), ×4, 21 cm⁻¹, 2.4 km/s, 1.1 ps, 1.3%. The modes nearest Γ also stand for the longer waves that the mesh misses, so their shares, and those of the lowest frequencies, depend on the mesh. The four-phonon rates are sampled at random, so the lifetime and share of a mode that is scattered mostly that way can be far off.", "It would be 48% higher without four-phonon scattering, the same with one isotope of each element, and the same by relaxation times, which treat every collision as resisting the flow. Tunnelling between modes gives 84% of it, or 0.23 W/(m K), which is left out of the shares of the heat above. In grains of 100 nm, whose walls scatter every phonon, it is 0.27 W/(m K), or 100% as much. Of the heat in those grains, tunnelling aside, half is carried below 31 cm⁻¹ and nine tenths below 118, and the lowest three branches carry 38%. With the bulk crystal's tunnelling, the conductivity within such a grain is 0.27 W/(m K) along a, 0.27 along b and 0.27 along c. Tunnelling isn't calculated again for the mean values without four-phonon scattering, with one isotope of each element and in grains, but is held at 0.23 W/(m K).", "By the fitted force constants, the lowest optical mode at Γ is 14 cm⁻¹, moving the atoms mostly along b, with 46% of its kinetic energy on Hg, 34% on Ag and 11% on Te; and the lowest mode of the waves that double the cell, at q = (0, 0, 1/2), is 16 cm⁻¹, moving the atoms mostly along b, with 48% of its kinetic energy on Hg, 31% on Ag and 13% on Te. Under 40 cm⁻¹ the fit can be off by tens of cm⁻¹, and can hide a weak instability.", "At 600 K its phonons are strongly damped. Heat then also shifts their frequencies, which is left out, and can change the value by a third or more.", "A separate calculation of its harmonic spectrum, by frozen waves, found no imaginary mode at its own wavevectors."]}, "run_times": {"this_property": ["Drawing of randomly displaced supercells: 2 s on 4 vCPUs (AMD EPYC).", "r²SCAN+rVV10 single point, 182 runs: from 13 s (24 atoms, 32 k-points) to 65 s (40 atoms, 60 k-points) on 16 vCPUs (AMD EPYC), summing to 95 min.", "phono3py and FourPhonon, phonon Boltzmann transport with three-phonon scattering and randomly sampled four-phonon processes, after a fit of force constants to given forces (8 atoms, 1,458 three-phonon q-points): 5.9 min on 16 vCPUs (AMD EPYC).", "Together these used 27 vCPU-hours."]}}